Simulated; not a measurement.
{"formula": "Bi3Te2S2", "space_group": "C2/m", "property": "relaxed structure and formation energy", "method": {"name": "r²SCAN+rVV10", "program": "dft", "known_error": "On compounds with a large volume per atom in our tests, it missed measured formation enthalpies by 0.06 eV per atom and volumes by 1.7% on average. Its competing phases and elements may have used one too. Put on one zero, their energies agreed within 0.13 meV per atom in nine of ten, but about one magnetic run in fifty ended in another state."}, "notes": ["A learned potential took the relaxation's first steps, and DFT finished it. No distortion of lower symmetry was looked for, except any that an order of spins or orbitals brings, so the crystal may be unstable against one.", "The hull is built from a list of measured and predicted phases of these elements, in the same method. Most of those were relaxed by a learned potential and then loosely by DFT, which in a few left the potential's cell as it was.", "Without spin–orbit coupling, which lowers free atoms of Tl, Pb, Bi and Po, the cohesive energy is too high.", "The states at the Fermi level are averaged over about 0.1 eV.", "A label such as Bi1 counts that element's sites, in the structure's order.", "The formation energy is relative to rhombohedral Bi, trigonal Te and orthorhombic S₈.", "Our list of phases has no other structure of this formula, so none was compared."], "values": {"formation_energy_eV_per_atom": -0.204, "energy_above_hull_meV_per_atom": 146, "cohesive_energy_eV_per_atom": 2.89, "band_gap_eV": 0.0, "states_at_fermi_level_per_eV_per_atom": 0.44, "unenhanced_sommerfeld_coefficient_mJ_per_K2_per_mol_of_atoms": 1.03, "density_g_per_cm3": 6.99, "volume_Å3_per_atom": 32.12, "magnetic_order": "none", "formation_energy_with_spin_orbit_eV_per_atom": -0.141, "band_gap_with_spin_orbit_eV": 0.0, "states_at_fermi_level_with_spin_orbit_per_eV_per_atom": 0.55, "dimensions_of_bonding": 3, "is_polar": false, "nearest_neighbours_Å": {"Bi–S": 2.77, "Bi–Te": 3.2}, "neighbours": {"Bi1": "2 S at 2.81 Å (180° apart) and 4 Te at 3.20 Å [BiS₂Te₄ octahedron, angles 85 to 95°]", "Bi2": "3 S (1 at 2.77 and 2 at 2.80 Å) and 3 Te (2 at 3.23 and 1 at 3.27 Å) [BiS₃Te₃ octahedron, angles 85 to 102°]", "Te": "5 Bi (2 at 3.20, 2 at 3.23 and 1 at 3.27 Å)", "S": "4 Bi (1 at 2.77, 2 at 2.80 and 1 at 2.81 Å)"}, "shortest_distances_of_other_pairs_Å": {"Bi–Bi": 3.81}, "lowest_mixture_of_other_formulas": [{"formula": "Bi2Te2S", "space_group": "R-3m", "share_of_atoms": 0.536, "formation_energy_eV_per_atom": -0.339, "structure_is_from": "the Materials Project"}, {"formula": "Bi2S3", "space_group": "Pnma", "share_of_atoms": 0.298, "formation_energy_eV_per_atom": -0.454, "structure_is_from": "the Materials Project"}, {"formula": "Bi4Te3", "space_group": "R-3m", "share_of_atoms": 0.167, "formation_energy_eV_per_atom": -0.202, "structure_is_from": "the Materials Project"}], "energy_above_that_mixture_meV_per_atom": 146}, "structure": {"cell": {"a": 15.392, "b": 4.372, "c": 6.932, "beta": 105.39}, "sites": [["Bi", "2a", 0, 0, 0], ["Bi", "4i", 0.2526, 0, 0.2455], ["Te", "4i", 0.3921, 0, 0.692], ["S", "4i", 0.1524, 0, 0.8497]], "relaxed_in": "r²SCAN+rVV10", "before_relaxation": {"source": "a calculated one from the Alexandria database", "space_group": "C2/m", "cell": {"a": 15.675, "b": 4.47, "c": 7.327, "beta": 110.5}, "sites": [["Bi", "2a", 0, 0, 0], ["Bi", "4i", 0.2602, 0, 0.2355], ["Te", "4i", 0.3795, 0, 0.7098], ["S", "4i", 0.1469, 0, 0.8512]]}}, "notes_on_the_results": {"notes": ["The values with spin–orbit coupling rest on a further run, with no atom moved. All the others leave it out. In our tests on four compounds of Pb, formation energies lay 0.12 eV per atom below measured enthalpies on average without the coupling, and 0.03 below with it. The coupling's change in the states at the Fermi level is only rough, above all near a band's edge, since its tetrahedra aren't corrected for the bands' curvature.", "Through its 4 Te and 2 S, Bi1 shares faces with 2 Bi, edges with 2 Bi, and corners with 12 Bi (Bi–S/Te–Bi 129 to 137°). Through its 3 Te and 3 S, Bi2 shares a face with 1 Bi, edges with 6 Bi, and corners with 6 Bi (Bi–S/Te–Bi 129 to 137°).", "No lower state came from starting with parallel or opposed spins."]}, "run_times": {"relaxation_and_ground_state": ["The learned potential PET-MAD, first guess at the structure, which DFT may not use (7 atoms): 12 s on 4 vCPUs (AMD EPYC).", "r²SCAN+rVV10 single point, 11 runs: from 10 s (7 atoms, 48 k-points, spin-polarised) to 46 s (14 atoms, 98 k-points, spin-polarised, light settings) on 4 vCPUs, summing to 4.0 min.", "r²SCAN+rVV10 relaxation (7 atoms, 160 k-points, 9 steps): 29 s on 4 vCPUs (AMD EPYC 9R14).", "r²SCAN+rVV10 relaxation (7 atoms, 200 k-points, 6 steps): 15 s on 16 vCPUs (AMD EPYC).", "r²SCAN+rVV10 single point with band energies (7 atoms, 225 k-points, bands at 282 k-points): 3 s on one H100 GPU.", "r²SCAN+rVV10 single point with density of states (7 atoms, 100 k-points, 800-point k-mesh for the density of states): 19 s on 4 vCPUs (AMD EPYC).", "r²SCAN+rVV10+SOC single point with density of states (7 atoms, 100 k-points, 800-point k-mesh for the density of states): 21 s on 16 vCPUs (AMD EPYC).", "Together these used 29 vCPU-minutes and 3 s of an H100."]}}